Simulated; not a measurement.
{"title": "Rh dissolved in MoP", "series": ["Guests in MoP, between the sites", "Guests in MoP, on the Mo site", "Guests in MoP, on the P site", "Rh in conducting borides, oxides and phosphides, between the sites", "Rh in conducting borides, oxides and phosphides, on a metal's site", "Rh in conducting borides, oxides and phosphides, on a non-metal's site"], "method": "Plane-wave PAW DFT in our DFT code, in a neutral periodic cell of the ideal crystal, of fixed size, at 0 K, with no zero-point energy or spin–orbit coupling. The learned potential PET-OMat-S 1.0 proposed starting structures, and gives none of the values. r²SCAN relaxed them with quicker settings: a 2×2×2 k-mesh, a smearing of 0.2 eV, coarser grids, larger cores for a host's late metals, and plane waves that fade out around 390 eV. r²SCAN's energies are single points at those structures, on a 5×5×5 mesh (interpolated from a coarser one) with that cutoff at 450 eV and a search for lower electronic and magnetic states, and are extrapolated from a smearing of 0.1 eV to none. PBEsol, RPBE and optB86b-vdW gave single points on the coarse mesh, with spin only where r²SCAN has moments and with those structures stretched to each one's own lattice, and take r²SCAN's correction for the mesh.", "definitions": "A solution energy is that of putting one guest atom in the crystal, and is positive where that costs energy. The guest comes from face-centred cubic Rh. A removed host atom goes to a reservoir at either of two limits. Each is where the host meets that pure element (body-centred cubic Mo; black P) or, if that comes first, where the other element's vacancies cost nothing. Each method has its own limits, which are named as in r²SCAN. These are outer bounds, which ignore antisites, the host's other compounds and any that the guest would form. A relaxation volume is by how much the defect would swell the crystal at a fixed shape (which the bulk modulus also assumes), from the cell's pressure. The strain energy is roughly what that swelling would take off the solution energy, and hasn't been taken off. A route's highest saddle includes the making of any vacancy, and so is its activation energy in equilibrium, along its easiest direction. Routes and sites that aren't listed aren't compared, and may be lower.", "known_errors": "These solution energies haven't been checked against measurements. Interstitials' barriers in compounds haven't been checked against measurements. In compounds, activation energies were on average 51% off the measured ones, and 9 of 10 were too high. That misses our mark for the values. In tests, a final mesh 1.6 times as dense moved 9 solution energies by 0.03 eV on average (0.9% of their size, and 0.06 eV at most). Cells of twice the size moved 15 solution energies by 0.05 eV on average (1.4% of their size, and 0.19 eV at most). VASP in our DFT code's place moved 9 solution energies by 0.01 eV on average (0.3% of their size, and 0.03 eV at most).", "doubts": ["Some of these results are doubtful; see the notes after them."], "host": {"name": "MoP", "structure": "WC type", "space_group": "P-6m2 (187)", "r²SCAN lattice constants, Å": [3.236, 3.236, 3.181], "r²SCAN bulk modulus, GPa": 233, "supercell": "128 sites, at least 12.73 Å from their images", "formation energy, eV per atom": {"r²SCAN": -0.71, "PBEsol": -0.76, "RPBE": -0.63, "optB86b-vdW": -0.69}, "r²SCAN mean Bader charges, e": {"Mo": 0.81, "P": -0.81}, "r²SCAN chemical potentials, in eV from the pure elements'": {"Mo-rich": {"Mo": 0.0, "P": -1.41}, "P-rich": {"Mo": -1.41, "P": 0.0}}}, "sites": {"on the Mo site": {"solution energy, eV": {"against pure Mo": {"r²SCAN": 1.12, "PBEsol": 1.19, "RPBE": 1.07, "optB86b-vdW": 1.15}, "Mo-rich": {"r²SCAN": 1.12, "PBEsol": 1.19, "RPBE": 1.07, "optB86b-vdW": 1.15}, "P-rich": {"r²SCAN": -0.29, "PBEsol": -0.34, "RPBE": -0.19, "optB86b-vdW": -0.22}}, "agreement": "r²SCAN, PBEsol, RPBE and optB86b-vdW put its value against pure Mo from 1.07 to 1.19 eV, a spread of 11% of r²SCAN's value.", "in r²SCAN": {"guest's nearest atoms' distances, Å": {"P": [2.47, 2.48, 2.48, 2.48, 2.48, 2.48], "Mo": [3.15, 3.15]}, "guest's Bader charge, e": -0.06, "guest's Bader volume, Å³": 15.2, "guest's moment, μB": 0.22, "relaxation volume, Å³": 0.1, "those distances in the perfect crystal, Å": {"P": [2.45, 2.45, 2.45, 2.45, 2.45, 2.45], "Mo": [3.18, 3.18]}, "guest's distance from the site, Å": 0.0, "largest move of a host atom, Å": 0.03, "strain energy of the fixed cell, eV": 0.0, "atoms around the guest (x y z from it, Å)": "P -1.63 -0.94 1.60; P -1.63 -0.94 -1.61; P 0.01 1.88 1.61; P 1.64 -0.94 1.60; P 0.00 1.88 -1.61; P 1.63 -0.94 -1.61; Mo 0.01 0.00 3.15; Mo 0.01 0.00 -3.15; Mo -3.25 0.00 0.00; Mo -1.62 2.81 0.00; Mo -1.62 -2.82 0.00; Mo 1.63 -2.82 0.00; Mo 1.63 2.82 0.00; Mo 3.26 0.00 0.00"}}, "on the P site": {"solution energy, eV": {"against pure P": {"r²SCAN": 3.6, "PBEsol": 3.71, "RPBE": 3.29, "optB86b-vdW": 3.48}, "Mo-rich": {"r²SCAN": 2.19, "PBEsol": 2.19, "RPBE": 2.04, "optB86b-vdW": 2.11}, "P-rich": {"r²SCAN": 3.6, "PBEsol": 3.71, "RPBE": 3.29, "optB86b-vdW": 3.48}}, "agreement": "r²SCAN, PBEsol, RPBE and optB86b-vdW put its value against pure P from 3.29 to 3.71 eV, a spread of 12% of r²SCAN's value.", "in r²SCAN": {"guest's nearest atoms' distances, Å": {"Mo": [2.55, 2.55, 2.56, 2.56, 2.56, 2.56], "P": [3.08, 3.08, 3.23, 3.23, 3.23, 3.23, 3.24, 3.24]}, "guest's Bader charge, e": -0.6, "guest's Bader volume, Å³": 16.4, "guest's moment, μB": 0.0, "relaxation volume, Å³": 5.0, "those distances in the perfect crystal, Å": {"Mo": [2.45, 2.45, 2.45, 2.45, 2.45, 2.45], "P": [3.18, 3.18]}, "guest's distance from the site, Å": 0.0, "largest move of a host atom, Å": 0.11, "strain energy of the fixed cell, eV": 0.01, "atoms around the guest (x y z from it, Å)": "Mo -1.70 0.98 -1.63; Mo -1.70 0.98 1.63; Mo 1.71 0.98 -1.63; Mo 0.01 -1.97 1.63; Mo 0.01 -1.97 -1.63; Mo 1.71 0.98 1.63; P 0.00 0.00 -3.08; P 0.00 0.00 3.08; P -3.23 0.00 0.00; P -1.62 2.80 0.00; P -1.61 -2.80 0.00; P 1.62 2.80 0.00; P 1.62 -2.80 0.00; P 3.24 0.00 0.00"}}, "added, as an interstitial": {"solution energy, eV": {"r²SCAN": 4.59, "PBEsol": 4.63, "RPBE": 4.4, "optB86b-vdW": 4.55}, "agreement": "r²SCAN, PBEsol, RPBE and optB86b-vdW put it from 4.40 to 4.63 eV, a spread of 5% of r²SCAN's value.", "in r²SCAN": {"form": "The guest lies off the sites, 1.87 Å from the nearest.", "guest's nearest atoms' distances, Å": {"P": [2.12, 2.12, 2.12], "Mo": [2.61, 2.61, 2.61, 2.61, 2.61, 2.61]}, "guest's Bader charge, e": -0.91, "guest's Bader volume, Å³": 13.9, "guest's moment, μB": 0.0, "relaxation volume, Å³": 20.5, "atoms around the guest (x y z from it, Å)": "P 1.83 1.06 0.00; P -0.01 -2.12 0.00; P -1.83 1.06 0.00; Mo 1.76 -1.01 1.64; Mo 1.76 -1.01 -1.65; Mo -1.76 -1.01 1.64; Mo 0.00 2.03 1.64; Mo -1.76 -1.01 -1.65; Mo 0.00 2.03 -1.65", "strain energy of the fixed cell, eV": 0.17}}}, "compared": {"Mo-rich": {"lowest of these sites": {"r²SCAN": "Mo site", "PBEsol": "Mo site", "RPBE": "Mo site", "optB86b-vdW": "Mo site"}, "each route's highest saddle over the guest on its lowest site, eV": {"as an interstitial": {"r²SCAN": 5.37, "PBEsol": 5.3, "RPBE": 5.1, "optB86b-vdW": 5.19}, "by Mo vacancies": {"r²SCAN": 5.88, "PBEsol": 6.14, "RPBE": 5.51, "optB86b-vdW": 5.81}, "by P vacancies": {"r²SCAN": 4.42, "PBEsol": 4.23, "RPBE": 3.94, "optB86b-vdW": 4.25}}, "lowest of these routes": {"r²SCAN": "by P vacancies", "PBEsol": "by P vacancies", "RPBE": "by P vacancies", "optB86b-vdW": "by P vacancies"}}, "P-rich": {"lowest of these sites": {"r²SCAN": "Mo site", "PBEsol": "Mo site", "RPBE": "Mo site", "optB86b-vdW": "Mo site"}, "each route's highest saddle over the guest on its lowest site, eV": {"as an interstitial": {"r²SCAN": 6.78, "PBEsol": 6.83, "RPBE": 6.36, "optB86b-vdW": 6.57}, "by Mo vacancies": {"r²SCAN": 4.46, "PBEsol": 4.62, "RPBE": 4.25, "optB86b-vdW": 4.44}, "by P vacancies": {"r²SCAN": 8.65, "PBEsol": 8.8, "RPBE": 7.71, "optB86b-vdW": 8.36}}, "lowest of these routes": {"r²SCAN": "by Mo vacancies", "PBEsol": "by Mo vacancies", "RPBE": "by Mo vacancies", "optB86b-vdW": "by Mo vacancies"}}}, "notes_on_the_results": {"doubts": ["The route by P vacancies has doubts, which its own record lists."]}, "run_times": ["r²SCAN relaxation of the perfect supercell, in our DFT code (128 atoms): 72 s on 16 vCPUs (AMD EPYC).", "r²SCAN single points at the full cutoff, on the fine mesh with a search for lower electronic states, and on the coarse mesh, in our DFT code (128 atoms): 1,116 s on 16 vCPUs (Intel Xeon).", "single points in PBEsol, RPBE, optB86b-vdW, in our DFT code (128 atoms): 131 s on 8 vCPUs (AMD EPYC).", "relaxations of a reference crystal or molecule in each functional, in our DFT code, 8 runs (1 to 8 atoms): 5 to 62 s each on 8 vCPUs (AMD EPYC).", "a search for single sites' forms with the learned potential PET-OMat-S 1.0, which only proposes structures, 2 runs (128 atoms): 51 to 61 s each on 4 vCPUs (Intel Xeon).", "r²SCAN relaxations of one site, in our DFT code, 2 runs (128 atoms): 416 to 482 s each on 8 vCPUs (AMD EPYC 9755).", "r²SCAN single points at the full cutoff, on the fine mesh with a search for lower electronic states, and on the coarse mesh, in our DFT code, 5 runs (128 to 129 atoms): 37 to 55 s each on one H100.", "single points in PBEsol, RPBE, optB86b-vdW, in our DFT code, 3 runs (128 to 129 atoms): 10 to 26 s each on one H100.", "a search for forms and paths with the learned potential PET-OMat-S 1.0, which only proposes structures (129 atoms): 646 s on 8 vCPUs (Intel Xeon).", "a stretch of the search for the lowest path, which is many r²SCAN relaxations and elastic bands, in our DFT code (129 atoms): 590 s on one H100."]}